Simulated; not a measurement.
{"formula": "Cu2ZnGeSe4", "space_group": "I-4", "property": "an insulator's optical gap, which is its quasiparticle gap less the exciton's binding", "method": {"name": "G₀W₀ with the Wannier–Mott model, starting from the crystal as relaxed in r²SCAN", "program": "dft", "as_run": ["Optical gap by G₀W₀, with the Wannier–Mott model in place of the Bethe–Salpeter equation, in the DFT code, from r²SCAN's states on its structure from r²SCAN. Spin–orbit coupling, phonons and the ions' screening are left out."], "by_quantity": ["optical gap: G₀W₀ and the Wannier–Mott model, for the lowest exciton, which may be dark or indirect; with the binding by the Wannier–Mott model"], "in_general": "The lowest singlet exciton's binding energy is taken off G₀W₀'s gap from r²SCAN. Spin–orbit coupling, phonons and the ions' screening are left out. The result missed 45 measured optical gaps above 3 eV by 0.4 eV on average, against HSE06's 0.8. It averaged 0.3 eV too low above 5 eV. Those tests extrapolated the basis, where this calculation takes the DFT code's correction for it, and their errors needn't hold where compact d or f levels form a band edge. The DFT code calculates the quasiparticle levels and solves the equation. Our own scripts extrapolate both in k-points, apply the DFT code's correction for the incomplete basis, subtract the binding from the gap, and use the Wannier–Mott formula for an exciton that is too wide.", "caveats": ["No parameter was fitted to measurement, but r²SCAN is G₀W₀'s usual start here because it came nearest to measured gaps in tests, which may have included this crystal."]}, "notes": ["Optical gap by G₀W₀, with the Wannier–Mott model in place of the Bethe–Salpeter equation, in the DFT code, from r²SCAN's states on its structure from r²SCAN. Spin–orbit coupling, phonons and the ions' screening are left out."], "caution": "Some of these results are doubtful; see the notes after them.", "values": {"optical_gap_by_G₀W₀_and_the_Wannier–Mott_model_in_eV": "0.91 (with the binding by the Wannier–Mott model)", "energy_of_the_lowest_direct_exciton_by_G₀W₀_and_the_Wannier–Mott_model_in_eV": 0.91, "excess_of_the_least_direct_gap_over_the_band_gap_by_G₀W₀_before_the_exciton_in_eV": 0, "binding_energy_of_the_exciton_that_the_optical_gap_counts_in_eV": "0.0 (by the Wannier–Mott model)", "band_gap_by_G₀W₀_before_the_exciton_in_eV": 0.91, "is_found_to_have_a_dark_or_weak_lowest_exciton_with_no_bright_line_within_0.4_eV_(counted_as_no_if_its_brightness_isn't_calculated)": false}, "structure": {"cell": {"a": 5.599, "c": 11.109}, "sites": [["Cu", "2a", 0, 0, 0], ["Cu", "2c", 0, 0.5, 0.25], ["Zn", "2b", 0, 0, 0.5], ["Ge", "2d", 0, 0.5, 0.75], ["Se", "8g", 0.2462, 0.2452, 0.1256]], "relaxed_in": "r²SCAN", "starting_structure": "a calculated one from the Open Quantum Materials Database"}, "notes_on_the_results": {"notes": ["Band gap by G₀W₀: 0.91 eV, direct, at Γ.", "The bands' curvature at r²SCAN's least direct gap suggests an exciton with a radius of 140 Å, too wide for the equation's k-meshes, so the equation wasn't tried. The Wannier–Mott model stands in, with r²SCAN's masses and an electronic permittivity of 11.48 by perturbation theory. It gives a binding energy of 0.00 eV. The exciton's brightness isn't calculated.", "Optical gap: 0.91 eV, with a numerical error of about 0.25 eV. That error's share from the basis isn't measured for this crystal, but is taken as 40% of G₀W₀'s correction for it, and at least 0.25 eV.", "The compact d levels of Cu and Zn converge very slowly with the basis in GW, so where they form a band edge, the gap rests on the DFT code's correction for that basis, and may be off by a few tenths of an eV. But its accuracy isn't established for Zn, where the error may be larger."], "on_the_method": {"caveats": ["The bands' curvature at r²SCAN's least direct gap suggests an exciton with a radius of 140 Å, too wide for the equation's k-meshes, so the equation wasn't tried. The Wannier–Mott model stands in, with r²SCAN's masses and an electronic permittivity of 11.48 by perturbation theory. It gives a binding energy of 0.00 eV.", "The compact d levels of Cu and Zn converge very slowly with the basis in GW, so where they form a band edge, the gap rests on the DFT code's correction for that basis, and may be off by a few tenths of an eV. But its accuracy isn't established for Zn, where the error may be larger."], "uncertainty_of_the_calculation": {"optical gap": "0.25 eV"}}}, "run_times": {"this_calculation": ["G₀W₀@r²SCAN quasiparticle energies with their ground state (8 atoms, 32 k-points, 459 bands, 100 eV screening cutoff): 27 s on 4 vCPUs (AMD EPYC).", "G₀W₀@r²SCAN quasiparticle energies with their ground state (8 atoms, 75 k-points, 459 bands, 100 eV screening cutoff): 20 s on 16 vCPUs (AMD EPYC).", "G₀W₀@r²SCAN quasiparticle energies without the basis correction, with their ground state (8 atoms, 75 k-points, 459 bands, 100 eV screening cutoff): 2.4 min on 16 vCPUs (Intel Xeon).", "G₀W₀@r²SCAN quasiparticle energies with the basis correction, with their ground state (8 atoms, 75 k-points, 306 bands, 100 eV screening cutoff): 1.8 min on 16 vCPUs (Intel Xeon).", "r²SCAN single point with band energies, 2 runs (8 atoms): 7 s (128 k-points, bands at 12 k-points) and 33 s (245 k-points, bands at 53 k-points) on 4 vCPUs (AMD EPYC).", "r²SCAN DFPT permittivity and Born charges with their ground state (8 atoms, 432 k-points, 1,152-point k-mesh for the field's response in a reduced basis): 6.8 min on 16 vCPUs (AMD EPYC).", "Together these used 3.1 vCPU-hours."]}}